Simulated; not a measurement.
{"formula": "SrPtAuGa2", "space_group": "P4/nmm", "property": "orbital make-up of the electronic states", "method": {"name": "r²SCAN, with Löwdin's projections of the states", "program": "our DFT code", "known_error": "In our tests on 61 crystals, our DFT code and VASP agreed within 0.05 eV on a centre and 1 point on a share nine times in ten, but another choice of orbitals often changes a share by 10 to 60% of itself, and typically moves a centre by 0.1 eV, or by 0.3 for an early metal's d and 0.7 for a metal's p."}, "notes": ["Our DFT code projects the states on free atoms' orbitals, made orthogonal by Löwdin's method, and our own script averages over energy, so counts and shares are approximate.", "A shell's centre is the mean energy of the middle 80% of its filled states, over all its element's atoms, and its marks are the means around their 10% and 90% points. Its count includes its share of the bonds, so a formally empty shell has one too.", "Energies are from the Fermi level, and states are counted down to −12 eV, or −17 for Ga 4s and Ga 4p. A shell may have gaps between its marks, so its centre is a mean and needn't be a level. Weight in a distant band can pull a mark far out, and the centre too.", "Densities of states are of both spins, and are converged to about 5%, except beside narrow peaks and in dips. Those at the Fermi level are averaged over about 0.1 eV, so beside a steep edge they take in its tail.", "The rest of the states lies in shells that aren't named, such as most elements' outer s, or in no orbital, as between the atoms. Most metals' empty p shells aren't projected on, so their neighbours' counts and shares take in part of that weight.", "The empty d shell of Sr is projected on for the shares, and not for the counts.", "The d shell of Sr is wide enough to take in part of the neighbours' states, so its weight at the Fermi level can be too high.", "These states are calculated without spin–orbit coupling, which would split Au 5d and Pt 5d."], "values": {"filled_shells": {"Pt 5d": {"electrons_per_atom": 9.1, "centre_eV": -3.51, "lower_mark_eV": -5.0, "upper_mark_eV": -2.2}, "Au 5d": {"electrons_per_atom": 9.6, "centre_eV": -4.98, "lower_mark_eV": -6.2, "upper_mark_eV": -3.7}, "Ga 4s": {"electrons_per_atom": 1.4, "centre_eV": -6.49, "lower_mark_eV": -8.9, "upper_mark_eV": -1.4}, "Ga 4p": {"electrons_per_atom": 2.3, "centre_eV": -3.15, "lower_mark_eV": -6.6, "upper_mark_eV": -0.4}}, "states_at_the_fermi_level_per_eV_per_atom": 0.44, "mean_states_per_eV_per_atom_in_ranges_from_the_fermi_level": {"−1.5 to 0 eV": 0.39, "−0.3 to 0 eV": 0.46, "0 to 0.3 eV": 0.48, "0 to 1.5 eV": 0.39}, "shares_at_the_fermi_level_percent": {"Ga 4p": 49, "Sr 4d": 22, "Pt 5d": 10, "Ga 4s": 5, "Au 5d": 5, "the rest": 9}, "states_at_the_fermi_level_per_eV_per_atom_of_its_element": {"Sr 4d": 0.5, "Pt 5d": 0.23, "Au 5d": 0.1, "Ga 4s": 0.057, "Ga 4p": 0.54}}, "structure": {"origin_choice": 2, "cell": {"a": 4.503, "c": 10.157}, "sites": [["Sr", "2c", 0.25, 0.25, 0.2524], ["Pt", "2c", 0.25, 0.25, 0.6208], ["Au", "2a", 0.75, 0.25, 0], ["Ga", "2b", 0.75, 0.25, 0.5], ["Ga", "2c", 0.25, 0.25, 0.8654]], "relaxed_in": "r²SCAN", "starting_structure": "a calculated one from the Open Quantum Materials Database"}, "ground_state": {"method": "r²SCAN", "program": "our DFT code", "energy_above_hull_meV_per_atom": 0, "magnetic_order": "none"}, "notes_on_the_results": {"notes": ["Within 1.5 eV of the Fermi level the density of states, per eV and atom and averaged over about 0.1 eV, is highest (0.51) at +0.25 eV. Within 1.5 eV of the Fermi level it is lowest (0.28) at −1.40 eV."]}, "run_times": {"this_property": ["Our DFT code, r²SCAN single point with density of states, 2 runs (10 atoms, 256 k-points, 1,575-point k-mesh for the density of states): 21 to 22 s each on 16 vCPUs (AMD EPYC).", "Of these, the runs added for the analysis of the shells (methods run: r²SCAN) used 5.6 vCPU-minutes.", "Of these, the runs added for the analysis of the Fermi level (methods run: r²SCAN) used 5.9 vCPU-minutes.", "A calculation may also rest on runs that weren't added for it."]}}